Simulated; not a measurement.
{"formula": "V6WCr", "space_group": "Cmmm", "property": "electric field gradients and quadrupole couplings", "method": {"name": "r²SCAN", "program": "dft", "known_error": "In our tests on 74 crystals, none a known magnet or with a U, 83 quadrupole couplings lay typically 10% from the measured ones, but small ones can be far off, and in four salts with nearly degenerate d orbitals Fe's Mössbauer splittings were mostly 1.6 to 3 times too large."}, "notes": ["The gradients are for atoms at rest. Vzz is the tensor's principal value of largest size. A coupling is the size of eQVzz/h, for the isotope's tabulated quadrupole moment Q (Stone, IAEA, INDC(NDS)-0833, 2021). A site's number counts its element's sites in the structure's order.", "Spin–orbit coupling is left out, which can move the gradients at and beside W. In our tests it moved some heavy elements' by next to nothing, and Bi's in Bi₂Se₃ by over half.", "We haven't compared a gradient at W with measurement, so the known error doesn't cover it.", "The gradients are those of the magnetic state, whose order, uneven filling of the orbitals or slight distortion can give a site a gradient or an asymmetry that the structure's symmetry forbids. Where it makes a site's atoms differ, the largest is given. An NQR line leaves out the hyperfine field of that order, which would split it.", "The remaining notes are on the crystal's structure and ground state.", "r²SCAN puts the magnetic metals Cr, Fe and Co too low in energy beside many of their compounds, so one that has been made can seem unstable, most of all where that element is among its competing phases.", "r²SCAN can give a metal moments that are too large, or that the real one lacks, and can choose the wrong order."], "caution": "Some of these results are doubtful; see the notes after them.", "structure": {"cell": {"a": 5.993, "b": 8.537, "c": 4.204}, "sites": [["V", "4e", 0.25, 0.25, 0], ["V", "4h", 0.2552, 0, 0.5], ["V", "4j", 0, 0.2524, 0.5], ["W", "2a", 0, 0, 0], ["Cr", "2b", 0.5, 0, 0]], "relaxed_in": "r²SCAN", "starting_structure": "a calculated one from the Alexandria database"}, "values": {"sites": {"V1": {"Vzz_1e21_V_per_m2": -1.43, "asymmetry": 0.48, "Vzz_axis": "towards a neighbouring W", "isotope": "51V", "quadrupole_coupling_size_MHz": 1.8, "highest_NQR_line_MHz": 0.377}, "V2": {"Vzz_1e21_V_per_m2": -0.98, "asymmetry": 0.92, "Vzz_axis": "along c", "isotope": "51V", "quadrupole_coupling_size_MHz": 1.24, "highest_NQR_line_MHz": 0.241}, "V3": {"Vzz_1e21_V_per_m2": 0.15, "asymmetry": 0.34, "Vzz_axis": "along b", "isotope": "51V", "quadrupole_coupling_size_MHz": 0.194, "highest_NQR_line_MHz": 0.041}, "W": {"Vzz_1e21_V_per_m2": -3.18, "asymmetry": 0.8}, "Cr": {"Vzz_1e21_V_per_m2": null}}}, "ground_state": {"method": "r²SCAN", "program": "dft", "energy_above_hull_meV_per_atom": 34, "magnetic_order": "antiferromagnetic"}, "notes_on_the_results": {"notes": ["In 10²¹ V/m², Vzz comes out as −0.18 (asymmetry 0.35) at Cr. That isn't given as a value, since it changes much with the k-points.", "At V1, a coarser mesh of k-points changes the gradient by 5%.", "At V3, a coarser mesh of k-points changes the gradient by 19%.", "By Löwdin's projections, V1's d orbitals hold 4.00 electrons, and dxy + dx²−y² − (dxz + dyz)/2 − dz² is −0.03, with z along the axis of Vzz; V2's d orbitals hold 3.99 electrons, and dxy + dx²−y² − (dxz + dyz)/2 − dz² is 0.00, with z along the axis of Vzz; V3's d orbitals hold 4.00 electrons, and dxy + dx²−y² − (dxz + dyz)/2 − dz² is +0.03, with z along the axis of Vzz. These counts move charge from anions to cations, so they compare only between sites with like neighbours, and to about 0.03 electron. A positive imbalance makes Vzz more positive, but uneven p orbitals, which aren't counted, often outweigh it.", "At W, a coarser mesh of k-points may change the gradient by up to a quarter, or by 0.04 × 10²¹ V/m² where it is small.", "Where the asymmetry is near 1, Vzz's sign and axis say little."]}, "run_times": {"this_property": ["r²SCAN single point with electric field gradients, 2 runs (16 atoms, spin-polarised): 1.8 min (420 k-points) and 3.3 min (880 k-points) on 16 vCPUs (AMD EPYC).", "r²SCAN single point (16 atoms, 432 k-points, spin-polarised): 2.2 min on 16 vCPUs (AMD EPYC).", "Together these used 2.0 vCPU-hours."]}}